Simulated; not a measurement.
{"formula": "CH4LiN3", "space_group": "P2_1/c", "property": "orbital make-up of the electronic states", "method": {"name": "r²SCAN+rVV10, with Löwdin's projections of the states", "program": "our DFT code", "known_error": "In our tests on 61 crystals, our DFT code and VASP agreed within 0.05 eV on a centre and 1 point on a share nine times in ten, but another choice of orbitals often changes a share by 10 to 60% of itself, and typically moves a centre by 0.1 eV, or by 0.3 for an early metal's d and 0.7 for a metal's p."}, "notes": ["Our DFT code projects the states on free atoms' orbitals, made orthogonal by Löwdin's method, and our own script averages over energy, so counts and shares are approximate.", "A shell's centre is the mean energy of the middle 80% of its filled states, over all its element's atoms, and its marks are the means around their 10% and 90% points. Its count includes its share of the bonds, so a formally empty shell has one too.", "What a shell has below the lowest energy that is counted, as in the 2s bands of N, O and F, is left out, so its count can be short.", "Energies are from the valence-band top, and states are counted down to −12 eV. A shell may have gaps between its marks, so its centre is a mean and needn't be a level. Weight in a distant band can pull a mark far out, and the centre too.", "The shares of the highest filled and the lowest empty state are means over any states that are degenerate with them. Those within 0.3 eV can differ, since a flatter band nearby can outweigh that state.", "The remaining notes are on the crystal's structure and ground state.", "The gap in r²SCAN+rVV10 is typically 20 to 30% too narrow, by our tests."], "caution": "Some of these results are doubtful; see the notes after them.", "values": {"filled_shells": {"C 2p": {"electrons_per_atom": 1.8, "centre_eV": -5.73, "lower_mark_eV": -8.1, "upper_mark_eV": -3.6}, "N 2p": {"electrons_per_atom": 4.2, "centre_eV": -3.81, "lower_mark_eV": -8.5, "upper_mark_eV": -0.4}, "H 1s": {"electrons_per_atom": 0.5, "centre_eV": -7.12, "lower_mark_eV": -9.5, "upper_mark_eV": -3.3}}, "shares_within_0.3_eV_of_the_valence_band_top_percent": {"N 2p": 97, "the rest": 3}, "shares_within_0.3_eV_of_the_conduction_band_bottom_percent": {"H 1s": 20, "C 2p": 13, "N 2p": 11, "the rest": 55}, "shares_of_the_highest_filled_state_percent": {"N 2p": 98, "the rest": 2}, "shares_of_the_lowest_empty_state_percent": {"H 1s": 23, "N 2p": 5, "C 2p": 1, "the rest": 71}}, "structure": {"cell": {"a": 7.145, "b": 4.473, "c": 8.98, "beta": 102.9}, "sites": [["Li", "4e", 0.1498, 0.1202, 0.4806], ["C", "4e", 0.2502, 0.6297, 0.699], ["N", "4e", 0.1184, 0.6593, 0.1554], ["N", "4e", 0.3136, 0.0131, 0.0803], ["N", "4e", 0.3194, 0.5487, 0.8437], ["H", "4e", 0.0889, 0.565, 0.251], ["H", "4e", 0.3163, 0.631, 0.4912], ["H", "4e", 0.4244, 0.1075, 0.3493], ["H", "4e", 0.4389, 0.1284, 0.1151]], "relaxed_in": "r²SCAN+rVV10", "starting_structure": "a measured one from the Crystallography Open Database"}, "ground_state": {"method": "r²SCAN+rVV10", "program": "our DFT code", "energy_above_hull_meV_per_atom": 10, "magnetic_order": "none"}, "notes_on_the_results": {"notes": ["The rest of the states lies in shells that aren't named, such as most elements' outer s, or in no orbital, as between the atoms. At the conduction-band bottom it is so large that the named shells are a poor description. Most metals' empty p shells aren't projected on, so their neighbours' counts and shares take in part of that weight."]}, "run_times": {"this_property": ["Our DFT code, r²SCAN+rVV10 single point with density of states (36 atoms, 72 k-points, 728-point k-mesh for the density of states): 34 s on 16 vCPUs (AMD EPYC)."]}}